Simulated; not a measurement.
{"formula": "RbKBiF6", "space_group": "P-31c", "property": "effective masses", "method": {"name": "r²SCAN without spin–orbit coupling or phonons, as the bare bands' conductivity masses, averaged over each edge's carriers at 300 K", "program": "The DFT code and BoltzTraP2 26.3.1"}, "notes": ["A carrier's mass is the harmonic mean over directions.", "The distance to the next band is the least at one k-point, among the states within 0.1 eV of the edge.", "The moments are held in their order, which a real crystal may have lost at 300 K. Another order, even of nearly the same energy, can halve or double a heavy mass.", "Values are capped at 50 mₑ. A heavier mass is only rough, and the interpolation's noise can make it far too light.", "The remaining notes are on the crystal's structure and ground state.", "r²SCAN can choose the wrong magnetic order, or give one to a crystal that really has none."], "caution": "Some of these results are doubtful; see the notes after them.", "structure": {"cell": {"a": 6.573, "c": 10.439}, "sites": [["Rb", "2b", 0, 0, 0], ["K", "2c", "1/3", "2/3", 0.25], ["Bi", "2d", "2/3", "1/3", 0.25], ["F", "12i", 0.0584, 0.3961, 0.6383]], "relaxed_in": "r²SCAN", "starting_structure": "a calculated one from the Alexandria database"}, "values": {"electron_mass_mₑ": 14, "electron_masses_by_direction_mₑ": {"in the ab plane": 9.8, "along c": "over 50"}, "electron_density_of_states_mass_mₑ": 7.5, "effective_density_of_conduction_states_at_300_K_per_cm3": 5.2e+20, "conduction_bottom_at": "A", "distance_to_the_next_conduction_band_of_its_spin_eV": "over 5", "hole_mass_mₑ": 32, "hole_masses_by_direction_mₑ": {"in the ab plane": 22, "along c": "over 50"}, "hole_density_of_states_mass_mₑ": 20, "effective_density_of_valence_states_at_300_K_per_cm3": 2.2e+21, "valence_top_at": "K", "distance_to_the_next_valence_band_of_its_spin_eV": 2.44}, "ground_state": {"method": "r²SCAN", "program": "dft", "energy_above_hull_meV_per_atom": 82, "magnetic_order": "antiferromagnetic"}, "notes_on_the_results": {"notes": ["Electrons, whose edge lies at A: 9.79 mₑ in the ab plane and 130 along c, with a harmonic mean of 14.2. Their density-of-states mass, with all bands and valleys, is 7.54 mₑ. At the edge's own wavevector, the next band of its spin lies 5.22 eV higher. Among the states within 0.1 eV of the edge, that vertical distance falls to about 5.12 eV.", "Holes, whose edge lies at K: 21.8 mₑ in the ab plane and 1900 along c, with a harmonic mean of 32.4. Their density-of-states mass, with all bands and valleys, is 19.9 mₑ. At the edge's own wavevector, the next band of its spin lies 2.54 eV lower. Among the states within 0.1 eV of the edge, that vertical distance falls to about 2.44 eV.", "The gap of these bands, 0.63 eV, is well under HSE06's, 1.54, so their edges may be other states than the real ones, or have other shapes.", "The remaining notes are on the crystal's structure and ground state.", "Each spin is spread over several atoms or lies between them. The spin density's absolute value adds up to 1.11 μB per formula unit, and the moments within atomic spheres, without their signs, to 0.87. The state that counts as parallel spins has a net moment of 1.00 μB per formula unit.", "Where a spin is spread over several atoms, as here, the gap in r²SCAN was typically about half of HSE06's in our tests.", "By the formula's charges, its Bi has a partly filled s shell, so in the real crystal those ions may split into two valences, and have no moments. In our tests the lowest forms of BaBiO₃, SrBiO₃ and BiO₂ had two Bi sites and no moments."], "on_the_method": {"known_error": "We have no test on magnets or on bands as narrow as its electrons' and holes', whose masses depend strongly on the functional, and whose real carriers often hop as small polarons."}}, "run_times": {"this_property": ["r²SCAN single point with band energies, 3 runs (18 atoms, 144 k-points, spin-polarised): from 51 s (bands at 1 k-point) to 2.5 min (bands at 43 k-points) on 4 vCPUs (Intel Xeon), summing to 4.9 min.", "r²SCAN single point with band energies, 2 runs (18 atoms, 144 k-points, bands at 320 k-points, spin-polarised): 88 to 89 s each on 16 vCPUs (Intel Xeon).", "BoltzTraP2, band interpolation and Boltzmann transport (18 atoms, 4 bands, 31 irreducible k-points): 6 s on 4 vCPUs (AMD EPYC).", "Together these used 67 vCPU-minutes."]}}